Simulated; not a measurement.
{"series": "XPS lines: the O vacancy in a stack of amorphous Al₂O₃ on amorphous In₃GaZn₂O₈, by its depth at interface 2, amorphous In₃GaZn₂O₈ over amorphous Al₂O₃", "what_changes": "its depth. The atom with the hole differs too, as each member says", "about": "These values are gathered from the members' own records, and the series may have further members that aren't given here. A pair of members is compared in the methods that have both. The methods disagree on it if two put it in opposite orders, each by more than any stated margin, and it's otherwise too close to tell if one is within that margin. Signs are counted likewise. A percentage is null where the mean size is within the margin. Agreement between methods doesn't show that they're right.", "quantities": [{"quantity": "the change that the defect makes in an atom's Al 2p binding energy, in eV, with the defect in charge +2", "methods_and_checks": ["XPS binding energies by ΔSCF in VASP 6.6.1, with plane waves to 420 eV and PAW potentials, in the screened hybrid HSE06, the meta-GGA r²SCAN and the GGA PBEsol, each self-consistent. A binding energy is the total energy with one core electron taken from one atom, less the ground state's, with the atoms held. The valence electrons relax about the hole. The hole is spherical and has no spin, and the other core electrons are frozen, so there are no multiplets, spin–orbit splittings, satellites or widths. The structures were relaxed beforehand in our DFT code's HSE06. The runs have the one k-point (¼, ¼, ¼). The electron leaves the cell, and the hole's periodic images are removed by this study's own solution of Komsa and Pasquarello's model, with the layers' calculated optical permittivities. That leaves a lone hole at its nearest interface, with the thick layer on each side going on for ever, and with any layer of under 8.5 Å between them as it is. No layer has free carriers. The defect has the lowest form that a search found near its site, from starts that were built by rule or proposed by learned potentials. It's named as it was built, and its bonds show what it became. Only a few of the added and near atoms have a hole. Most near ones were picked for a bond to an added atom or for the largest change of their potential in our DFT code, so they aren't typical. Each charge has the spin that a search for lower electronic states found in our DFT code, and keeps it with the hole. Of the charges that stayed at the defect, those given are up to three that HSE06 has lowest as the Fermi level crosses the upper half of the gap of amorphous In₃GaZn₂O₈, with the one at its top, and the neutral one of a bare O vacancy. None under −4 was tried, and those over +4 only for some impurities and added protons. The defect's own images are removed by that model too, with static permittivities, and its cell is lined up with the clean stack at the far atoms. Each binding energy is calculated as a difference from the same line in a gas, and put on an absolute scale by the measured Al 2p at 79.33 eV in Al(C₅H₇O₂)₃ (as given in Schaaf, Lawrence Berkeley Laboratory preprint LBL-4176, 1975, on an old scale that is probably about 0.2 eV low). A shift uses no measured value. The valence edge of amorphous In₃GaZn₂O₈ is its bulk's, at the layer's middle in the clean stack, in each functional's own bands, and a crystal's includes spin–orbit coupling. Its distance from this cell's last filled level is our DFT code's, with r²SCAN's for PBEsol. A measurement from the Fermi level is higher by that level's height over the edge. Against measurements, this study's HSE06 values (r²SCAN's at metals) were off on average by 0.32 eV (28.4%) in 55 shifts of atoms at interfaces or defects (with the right sign in 50 of the 51 of 0.3 eV or more), 0.33 eV (12.1%) in 16 shifts between layers (with the right sign in 16 of the 16 of 0.3 eV or more) and 0.42 eV (42% of a typical shift of 1 eV) in 38 lines counted from another element's or from a metal's Fermi level. Our marks are 25% with nine right signs in ten for each of the first two groups, and 0.5 eV for the third. By those, the first misses. Without GeO₂'s values, whose miss led us to change Ge's PAW file, the first group was 0.29 eV (26.6%) off, and the first misses. 49 more measured values have no calculated one. A measured peak's assignment to a bonding is itself often inferred, and some were measured on another shell, as Ga's and Ge's 3d. As a test of the frozen core, HSE06's shifts between gas molecules were set against all-electron ΔSCF in PySCF: Al 2p was, on average over 2 shifts, 0.15 eV (12%) off. Each value is one atom's, in one small model, and atoms of one bonding differ by a few tenths of an eV in a glass. The core is frozen but for the hole."], "members": [{"member": "a vacancy of O (built at O236), 4.2 Å into the amorphous Al₂O₃ from interface 2: Al150, 2.3 Å from the defect's centre, with bonds to five O", "note": "With the defect in charge +2, 16 bonds beyond the defect's own atoms have formed or broken, so the changes include a rearrangement of the stack."}, {"member": "a vacancy of O (built at O73), 2.1 Å into the amorphous Al₂O₃ from interface 2: Al160, 3.2 Å from the defect's centre, with bonds to five O", "note": "With the defect in charge +2, Al160 lies 1.5 Å from its own site in the clean stack; 18 bonds beyond the defect's own atoms have formed or broken, so the changes include a rearrangement of the stack."}, {"member": "a vacancy of O (built at O73), 2.1 Å into the amorphous Al₂O₃ from interface 2: Al166, 2.2 Å from the defect's centre, with bonds to four O", "note": "With the defect in charge +2, Al160 lies 1.5 Å from its own site in the clean stack; 18 bonds beyond the defect's own atoms have formed or broken, so the changes include a rearrangement of the stack."}, {"member": "a vacancy of O (built at O136), 0.4 Å into the amorphous Al₂O₃ from interface 2: Al143, 2.4 Å from the defect's centre, with bonds to five O", "note": "With the defect in charge +2, 11 bonds beyond the defect's own atoms have formed or broken, so the changes include a rearrangement of the stack.", "HSE06": 0.66, "r²SCAN": 0.62, "PBEsol": 0.6}, {"member": "a vacancy of O (built at O135), 0.6 Å into the amorphous In₃GaZn₂O₈ from interface 2: Al181, 2.0 Å from the defect's centre, with bonds to four O", "note": "With the defect in charge +2, Ga5 lies 1.3 Å from its own site in the clean stack; 12 bonds beyond the defect's own atoms have formed or broken, so the changes include a rearrangement of the stack."}]}, {"quantity": "the change that the defect makes in an atom's Al 2p binding energy, in eV, with the defect in charge 0", "methods_and_checks": ["XPS binding energies by ΔSCF in VASP 6.6.1, with plane waves to 420 eV and PAW potentials, in the screened hybrid HSE06, the meta-GGA r²SCAN and the GGA PBEsol, each self-consistent. A binding energy is the total energy with one core electron taken from one atom, less the ground state's, with the atoms held. The valence electrons relax about the hole. The hole is spherical and has no spin, and the other core electrons are frozen, so there are no multiplets, spin–orbit splittings, satellites or widths. The structures were relaxed beforehand in our DFT code's HSE06. The runs have the one k-point (¼, ¼, ¼). The electron leaves the cell, and the hole's periodic images are removed by this study's own solution of Komsa and Pasquarello's model, with the layers' calculated optical permittivities. That leaves a lone hole at its nearest interface, with the thick layer on each side going on for ever, and with any layer of under 8.5 Å between them as it is. No layer has free carriers. The defect has the lowest form that a search found near its site, from starts that were built by rule or proposed by learned potentials. It's named as it was built, and its bonds show what it became. Only a few of the added and near atoms have a hole. Most near ones were picked for a bond to an added atom or for the largest change of their potential in our DFT code, so they aren't typical. Each charge has the spin that a search for lower electronic states found in our DFT code, and keeps it with the hole. Of the charges that stayed at the defect, those given are up to three that HSE06 has lowest as the Fermi level crosses the upper half of the gap of amorphous In₃GaZn₂O₈, with the one at its top, and the neutral one of a bare O vacancy. None under −4 was tried, and those over +4 only for some impurities and added protons. The defect's own images are removed by that model too, with static permittivities, and its cell is lined up with the clean stack at the far atoms. Each binding energy is calculated as a difference from the same line in a gas, and put on an absolute scale by the measured Al 2p at 79.33 eV in Al(C₅H₇O₂)₃ (as given in Schaaf, Lawrence Berkeley Laboratory preprint LBL-4176, 1975, on an old scale that is probably about 0.2 eV low). A shift uses no measured value. The valence edge of amorphous In₃GaZn₂O₈ is its bulk's, at the layer's middle in the clean stack, in each functional's own bands, and a crystal's includes spin–orbit coupling. Its distance from this cell's last filled level is our DFT code's, with r²SCAN's for PBEsol. A measurement from the Fermi level is higher by that level's height over the edge. Against measurements, this study's HSE06 values (r²SCAN's at metals) were off on average by 0.32 eV (28.4%) in 55 shifts of atoms at interfaces or defects (with the right sign in 50 of the 51 of 0.3 eV or more), 0.33 eV (12.1%) in 16 shifts between layers (with the right sign in 16 of the 16 of 0.3 eV or more) and 0.42 eV (42% of a typical shift of 1 eV) in 38 lines counted from another element's or from a metal's Fermi level. Our marks are 25% with nine right signs in ten for each of the first two groups, and 0.5 eV for the third. By those, the first misses. Without GeO₂'s values, whose miss led us to change Ge's PAW file, the first group was 0.29 eV (26.6%) off, and the first misses. 49 more measured values have no calculated one. A measured peak's assignment to a bonding is itself often inferred, and some were measured on another shell, as Ga's and Ge's 3d. As a test of the frozen core, HSE06's shifts between gas molecules were set against all-electron ΔSCF in PySCF: Al 2p was, on average over 2 shifts, 0.15 eV (12%) off. Each value is one atom's, in one small model, and atoms of one bonding differ by a few tenths of an eV in a glass. The core is frozen but for the hole."], "members": [{"member": "a vacancy of O (built at O236), 4.2 Å into the amorphous Al₂O₃ from interface 2: Al150, 2.3 Å from the defect's centre, with bonds to five O", "HSE06": -0.22, "r²SCAN": -0.23, "PBEsol": -0.19}, {"member": "a vacancy of O (built at O73), 2.1 Å into the amorphous Al₂O₃ from interface 2: Al160, 1.5 Å from the defect's centre, with bonds to three O and one Al", "HSE06": -0.37, "r²SCAN": -0.41, "PBEsol": -0.28}, {"member": "a vacancy of O (built at O73), 2.1 Å into the amorphous Al₂O₃ from interface 2: Al166, 1.5 Å from the defect's centre, with bonds to three O and one Al", "HSE06": -0.3, "r²SCAN": -0.34, "PBEsol": -0.21}, {"member": "a vacancy of O (built at O136), 0.4 Å into the amorphous Al₂O₃ from interface 2: Al143, 2.3 Å from the defect's centre, with bonds to five O", "HSE06": 0.11, "r²SCAN": 0.1, "PBEsol": 0.1}, {"member": "a vacancy of O (built at O135), 0.6 Å into the amorphous In₃GaZn₂O₈ from interface 2: Al181, 1.6 Å from the defect's centre, with bonds to three O and one In", "HSE06": -0.3, "r²SCAN": -0.32, "PBEsol": -0.17}], "agreement": {"margin": 0.1, "all methods": {"on_each_member's_sign": {"agree": 4, "disagree": 0, "too_close_to_tell": 1}, "on_each_pair's_order": {"agree": 4, "disagree": 0, "too_close_to_tell": 6}}, "r²SCAN against HSE06": {"on_each_member's_sign": {"agree": 4, "disagree": 0, "too_close_to_tell": 1}, "on_each_pair's_order": {"agree": 5, "disagree": 0, "too_close_to_tell": 5}, "mean_difference": -0.024, "mean_absolute_difference_as_percent_of_the_mean_size": 9.2, "mean_absolute_difference_in_changes_between_members_as_percent_of_their_mean_size": 8.7}, "PBEsol against HSE06": {"on_each_member's_sign": {"agree": 4, "disagree": 0, "too_close_to_tell": 1}, "on_each_pair's_order": {"agree": 4, "disagree": 0, "too_close_to_tell": 6}, "mean_difference": 0.066, "mean_absolute_difference_as_percent_of_the_mean_size": 26.9, "mean_absolute_difference_in_changes_between_members_as_percent_of_their_mean_size": 32.7}}}, {"quantity": "the change that the defect makes in an atom's O 1s binding energy, in eV, with the defect in charge 0", "methods_and_checks": ["XPS binding energies by ΔSCF in VASP 6.6.1, with plane waves to 420 eV and PAW potentials, in the screened hybrid HSE06, the meta-GGA r²SCAN and the GGA PBEsol, each self-consistent. A binding energy is the total energy with one core electron taken from one atom, less the ground state's, with the atoms held. The valence electrons relax about the hole. The hole is spherical and has no spin, and the other core electrons are frozen, so there are no multiplets, spin–orbit splittings, satellites or widths. The structures were relaxed beforehand in our DFT code's HSE06. The runs have the one k-point (¼, ¼, ¼). The electron leaves the cell, and the hole's periodic images are removed by this study's own solution of Komsa and Pasquarello's model, with the layers' calculated optical permittivities. That leaves a lone hole at its nearest interface, with the thick layer on each side going on for ever, and with any layer of under 8.5 Å between them as it is. No layer has free carriers. The defect has the lowest form that a search found near its site, from starts that were built by rule or proposed by learned potentials. It's named as it was built, and its bonds show what it became. Only a few of the added and near atoms have a hole. Most near ones were picked for a bond to an added atom or for the largest change of their potential in our DFT code, so they aren't typical. Each charge has the spin that a search for lower electronic states found in our DFT code, and keeps it with the hole. Of the charges that stayed at the defect, those given are up to three that HSE06 has lowest as the Fermi level crosses the upper half of the gap of amorphous In₃GaZn₂O₈, with the one at its top, and the neutral one of a bare O vacancy. None under −4 was tried, and those over +4 only for some impurities and added protons. The defect's own images are removed by that model too, with static permittivities, and its cell is lined up with the clean stack at the far atoms. Each binding energy is calculated as a difference from the same line in a gas, and put on an absolute scale by the measured O 1s at 539.9 eV in H₂O (as given in Huang, J. Chem. Theory Comput., 20, 7990, 2024). A shift uses no measured value. The valence edge of amorphous In₃GaZn₂O₈ is its bulk's, at the layer's middle in the clean stack, in each functional's own bands, and a crystal's includes spin–orbit coupling. Its distance from this cell's last filled level is our DFT code's, with r²SCAN's for PBEsol. A measurement from the Fermi level is higher by that level's height over the edge. Against measurements, this study's HSE06 values (r²SCAN's at metals) were off on average by 0.32 eV (28.4%) in 55 shifts of atoms at interfaces or defects (with the right sign in 50 of the 51 of 0.3 eV or more), 0.33 eV (12.1%) in 16 shifts between layers (with the right sign in 16 of the 16 of 0.3 eV or more) and 0.42 eV (42% of a typical shift of 1 eV) in 38 lines counted from another element's or from a metal's Fermi level. Our marks are 25% with nine right signs in ten for each of the first two groups, and 0.5 eV for the third. By those, the first misses. Without GeO₂'s values, whose miss led us to change Ge's PAW file, the first group was 0.29 eV (26.6%) off, and the first misses. 49 more measured values have no calculated one. A measured peak's assignment to a bonding is itself often inferred, and some were measured on another shell, as Ga's and Ge's 3d. Of the shifts in the first two groups, O's 12 were 0.50 eV (32.1%) off. As a test of the frozen core, HSE06's shifts between gas molecules were set against all-electron ΔSCF in PySCF: O 1s was, on average over 15 shifts, 0.02 eV (1%) off. Each value is one atom's, in one small model, and atoms of one bonding differ by a few tenths of an eV in a glass. The core is frozen but for the hole."], "members": [{"member": "a vacancy of O (built at O236), 4.2 Å into the amorphous Al₂O₃ from interface 2: O234, 2.3 Å from the defect's centre, with bonds to three Al", "HSE06": -0.13, "r²SCAN": -0.12, "PBEsol": -0.11}, {"member": "a vacancy of O (built at O236), 4.2 Å into the amorphous Al₂O₃ from interface 2: O73, 2.8 Å from the defect's centre, with bonds to three Al", "HSE06": 1.26, "r²SCAN": 1.24, "PBEsol": 1.23}, {"member": "a vacancy of O (built at O73), 2.1 Å into the amorphous Al₂O₃ from interface 2: O123, 3.4 Å from the defect's centre, with bonds to three Al", "HSE06": -0.03, "r²SCAN": -0.03, "PBEsol": -0.02}, {"member": "a vacancy of O (built at O136), 0.4 Å into the amorphous Al₂O₃ from interface 2: O236, 5.0 Å from the defect's centre, with bonds to three Al", "HSE06": 0.13, "r²SCAN": 0.13, "PBEsol": 0.13}, {"member": "a vacancy of O (built at O136), 0.4 Å into the amorphous Al₂O₃ from interface 2: O92, 2.4 Å from the defect's centre, with bonds to two Al and one In", "HSE06": -0.02, "r²SCAN": -0.03, "PBEsol": -0.05}, {"member": "a vacancy of O (built at O135), 0.6 Å into the amorphous In₃GaZn₂O₈ from interface 2: O73, 2.6 Å from the defect's centre, with bonds to two Al", "HSE06": 0.07, "r²SCAN": 0.08, "PBEsol": 0.11}, {"member": "a vacancy of O (built at O121), 2.8 Å into the amorphous In₃GaZn₂O₈ from interface 2: O135, 2.7 Å from the defect's centre, with bonds to one Al, one Ga and one In", "note": "With the defect in charge 0, 4 bonds beyond the defect's own atoms have formed or broken, so the changes include a rearrangement of the stack. Going by the potential at this atom in our DFT code's HSE06, a cell of twice the area would add +0.20 eV to its line.", "HSE06": -0.1, "r²SCAN": -0.12, "PBEsol": -0.08}, {"member": "a vacancy of O (built at O121), 2.8 Å into the amorphous In₃GaZn₂O₈ from interface 2: O73, 4.9 Å from the defect's centre, with bonds to two Al and one Ga", "note": "With the defect in charge 0, 4 bonds beyond the defect's own atoms have formed or broken, so the changes include a rearrangement of the stack. Going by the potential at this atom in our DFT code's HSE06, a cell of twice the area would add -0.11 eV to its line.", "HSE06": 1.15}, {"member": "a vacancy of O (built at O91), 5.2 Å into the amorphous In₃GaZn₂O₈ from interface 2: O256, 2.6 Å from the defect's centre, with bonds to two In and two Zn", "HSE06": -0.05, "r²SCAN": -0.04, "PBEsol": -0.01}, {"member": "a vacancy of O (built at O91), 5.2 Å into the amorphous In₃GaZn₂O₈ from interface 2: O65, 4.7 Å from the defect's centre, with bonds to three In and one Zn", "HSE06": 0.39, "r²SCAN": 0.37, "PBEsol": 0.33}]}, {"quantity": "the change that the defect makes in an atom's O 1s binding energy, in eV, with the defect in charge +2", "methods_and_checks": ["XPS binding energies by ΔSCF in VASP 6.6.1, with plane waves to 420 eV and PAW potentials, in the screened hybrid HSE06, the meta-GGA r²SCAN and the GGA PBEsol, each self-consistent. A binding energy is the total energy with one core electron taken from one atom, less the ground state's, with the atoms held. The valence electrons relax about the hole. The hole is spherical and has no spin, and the other core electrons are frozen, so there are no multiplets, spin–orbit splittings, satellites or widths. The structures were relaxed beforehand in our DFT code's HSE06. The runs have the one k-point (¼, ¼, ¼). The electron leaves the cell, and the hole's periodic images are removed by this study's own solution of Komsa and Pasquarello's model, with the layers' calculated optical permittivities. That leaves a lone hole at its nearest interface, with the thick layer on each side going on for ever, and with any layer of under 8.5 Å between them as it is. No layer has free carriers. The defect has the lowest form that a search found near its site, from starts that were built by rule or proposed by learned potentials. It's named as it was built, and its bonds show what it became. Only a few of the added and near atoms have a hole. Most near ones were picked for a bond to an added atom or for the largest change of their potential in our DFT code, so they aren't typical. Each charge has the spin that a search for lower electronic states found in our DFT code, and keeps it with the hole. Of the charges that stayed at the defect, those given are up to three that HSE06 has lowest as the Fermi level crosses the upper half of the gap of amorphous In₃GaZn₂O₈, with the one at its top, and the neutral one of a bare O vacancy. None under −4 was tried, and those over +4 only for some impurities and added protons. The defect's own images are removed by that model too, with static permittivities, and its cell is lined up with the clean stack at the far atoms. Each binding energy is calculated as a difference from the same line in a gas, and put on an absolute scale by the measured O 1s at 539.9 eV in H₂O (as given in Huang, J. Chem. Theory Comput., 20, 7990, 2024). A shift uses no measured value. The valence edge of amorphous In₃GaZn₂O₈ is its bulk's, at the layer's middle in the clean stack, in each functional's own bands, and a crystal's includes spin–orbit coupling. Its distance from this cell's last filled level is our DFT code's, with r²SCAN's for PBEsol. A measurement from the Fermi level is higher by that level's height over the edge. Against measurements, this study's HSE06 values (r²SCAN's at metals) were off on average by 0.32 eV (28.4%) in 55 shifts of atoms at interfaces or defects (with the right sign in 50 of the 51 of 0.3 eV or more), 0.33 eV (12.1%) in 16 shifts between layers (with the right sign in 16 of the 16 of 0.3 eV or more) and 0.42 eV (42% of a typical shift of 1 eV) in 38 lines counted from another element's or from a metal's Fermi level. Our marks are 25% with nine right signs in ten for each of the first two groups, and 0.5 eV for the third. By those, the first misses. Without GeO₂'s values, whose miss led us to change Ge's PAW file, the first group was 0.29 eV (26.6%) off, and the first misses. 49 more measured values have no calculated one. A measured peak's assignment to a bonding is itself often inferred, and some were measured on another shell, as Ga's and Ge's 3d. Of the shifts in the first two groups, O's 12 were 0.50 eV (32.1%) off. As a test of the frozen core, HSE06's shifts between gas molecules were set against all-electron ΔSCF in PySCF: O 1s was, on average over 15 shifts, 0.02 eV (1%) off. Each value is one atom's, in one small model, and atoms of one bonding differ by a few tenths of an eV in a glass. The core is frozen but for the hole."], "members": [{"member": "a vacancy of O (built at O236), 4.2 Å into the amorphous Al₂O₃ from interface 2: O234, 2.4 Å from the defect's centre, with bonds to three Al", "note": "With the defect in charge +2, 16 bonds beyond the defect's own atoms have formed or broken, so the changes include a rearrangement of the stack."}, {"member": "a vacancy of O (built at O236), 4.2 Å into the amorphous Al₂O₃ from interface 2: O73, 3.7 Å from the defect's centre, with bonds to two Al", "note": "With the defect in charge +2, 16 bonds beyond the defect's own atoms have formed or broken, so the changes include a rearrangement of the stack."}, {"member": "a vacancy of O (built at O73), 2.1 Å into the amorphous Al₂O₃ from interface 2: O123, 2.6 Å from the defect's centre, with bonds to three Al", "note": "With the defect in charge +2, Al160 lies 1.5 Å from its own site in the clean stack; 18 bonds beyond the defect's own atoms have formed or broken, so the changes include a rearrangement of the stack."}, {"member": "a vacancy of O (built at O136), 0.4 Å into the amorphous Al₂O₃ from interface 2: O236, 4.7 Å from the defect's centre, with bonds to three Al", "note": "With the defect in charge +2, 11 bonds beyond the defect's own atoms have formed or broken, so the changes include a rearrangement of the stack. Going by the potential at this atom in our DFT code's HSE06, a cell of twice the area would add +0.10 eV to its line.", "HSE06": 1.56, "r²SCAN": 1.54, "PBEsol": 1.48}, {"member": "a vacancy of O (built at O136), 0.4 Å into the amorphous Al₂O₃ from interface 2: O92, 2.5 Å from the defect's centre, with bonds to two Al, one In and one Zn", "note": "With the defect in charge +2, 11 bonds beyond the defect's own atoms have formed or broken, so the changes include a rearrangement of the stack.", "HSE06": 0.62, "r²SCAN": 0.6}, {"member": "a vacancy of O (built at O135), 0.6 Å into the amorphous In₃GaZn₂O₈ from interface 2: O73, 2.0 Å from the defect's centre, with bonds to three Al", "note": "With the defect in charge +2, Ga5 lies 1.3 Å from its own site in the clean stack; 12 bonds beyond the defect's own atoms have formed or broken, so the changes include a rearrangement of the stack."}, {"member": "a vacancy of O (built at O121), 2.8 Å into the amorphous In₃GaZn₂O₈ from interface 2: O135, 2.7 Å from the defect's centre, with bonds to one Al, one In and one Zn", "note": "With the defect in charge +2, the stack's own Ga5 and Zn58 have changed places; Ga5 lies 2.7 Å from its own site in the clean stack; 13 bonds beyond the defect's own atoms have formed or broken, so the changes include a rearrangement of the stack.", "HSE06": -0.08, "r²SCAN": -0.09, "PBEsol": -0.09}, {"member": "a vacancy of O (built at O121), 2.8 Å into the amorphous In₃GaZn₂O₈ from interface 2: O73, 4.9 Å from the defect's centre, with bonds to two Al", "note": "With the defect in charge +2, the stack's own Ga5 and Zn58 have changed places; Ga5 lies 2.7 Å from its own site in the clean stack; 13 bonds beyond the defect's own atoms have formed or broken, so the changes include a rearrangement of the stack."}, {"member": "a vacancy of O (built at O91), 5.2 Å into the amorphous In₃GaZn₂O₈ from interface 2: O256, 2.5 Å from the defect's centre, with bonds to two In and two Zn", "note": "With the defect in charge +2, 9 bonds beyond the defect's own atoms have formed or broken, so the changes include a rearrangement of the stack."}, {"member": "a vacancy of O (built at O91), 5.2 Å into the amorphous In₃GaZn₂O₈ from interface 2: O65, 4.6 Å from the defect's centre, with bonds to three In and one Zn", "note": "With the defect in charge +2, 9 bonds beyond the defect's own atoms have formed or broken, so the changes include a rearrangement of the stack."}]}, {"quantity": "the change that the defect makes in an atom's Zn 2p binding energy, in eV, with the defect in charge 0", "methods_and_checks": ["XPS binding energies by ΔSCF in VASP 6.6.1, with plane waves to 420 eV and PAW potentials, in the screened hybrid HSE06, the meta-GGA r²SCAN and the GGA PBEsol, each self-consistent. A binding energy is the total energy with one core electron taken from one atom, less the ground state's, with the atoms held. The valence electrons relax about the hole. The hole is spherical and has no spin, and the other core electrons are frozen, so there are no multiplets, spin–orbit splittings, satellites or widths. The structures were relaxed beforehand in our DFT code's HSE06. The runs have the one k-point (¼, ¼, ¼). The electron leaves the cell, and the hole's periodic images are removed by this study's own solution of Komsa and Pasquarello's model, with the layers' calculated optical permittivities. That leaves a lone hole at its nearest interface, with the thick layer on each side going on for ever, and with any layer of under 8.5 Å between them as it is. No layer has free carriers. The defect has the lowest form that a search found near its site, from starts that were built by rule or proposed by learned potentials. It's named as it was built, and its bonds show what it became. Only a few of the added and near atoms have a hole. Most near ones were picked for a bond to an added atom or for the largest change of their potential in our DFT code, so they aren't typical. Each charge has the spin that a search for lower electronic states found in our DFT code, and keeps it with the hole. Of the charges that stayed at the defect, those given are up to three that HSE06 has lowest as the Fermi level crosses the upper half of the gap of amorphous In₃GaZn₂O₈, with the one at its top, and the neutral one of a bare O vacancy. None under −4 was tried, and those over +4 only for some impurities and added protons. The defect's own images are removed by that model too, with static permittivities, and its cell is lined up with the clean stack at the far atoms. Each binding energy is calculated as a difference from the same line in a gas, and put on an absolute scale by the measured Zn 2p₃/₂ at 1029.1 eV in Zn (as given in J. Chem. Phys., 68, 696, 1978). A shift uses no measured value. The valence edge of amorphous In₃GaZn₂O₈ is its bulk's, at the layer's middle in the clean stack, in each functional's own bands, and a crystal's includes spin–orbit coupling. Its distance from this cell's last filled level is our DFT code's, with r²SCAN's for PBEsol. A measurement from the Fermi level is higher by that level's height over the edge. Against measurements, this study's HSE06 values (r²SCAN's at metals) were off on average by 0.32 eV (28.4%) in 55 shifts of atoms at interfaces or defects (with the right sign in 50 of the 51 of 0.3 eV or more), 0.33 eV (12.1%) in 16 shifts between layers (with the right sign in 16 of the 16 of 0.3 eV or more) and 0.42 eV (42% of a typical shift of 1 eV) in 38 lines counted from another element's or from a metal's Fermi level. Our marks are 25% with nine right signs in ten for each of the first two groups, and 0.5 eV for the third. By those, the first misses. Without GeO₂'s values, whose miss led us to change Ge's PAW file, the first group was 0.29 eV (26.6%) off, and the first misses. 49 more measured values have no calculated one. A measured peak's assignment to a bonding is itself often inferred, and some were measured on another shell, as Ga's and Ge's 3d. As a test of the frozen core, HSE06's shifts between gas molecules were set against all-electron ΔSCF in PySCF: Zn 2p was, on average over 2 shifts, 0.07 eV (5%) too small. Each value is one atom's, in one small model, and atoms of one bonding differ by a few tenths of an eV in a glass. The core is frozen but for the hole."], "members": [{"member": "a vacancy of O (built at O136), 0.4 Å into the amorphous Al₂O₃ from interface 2: Zn46, 1.7 Å from the defect's centre, with bonds to two O, one Al and one Zn", "HSE06": 0.03, "r²SCAN": 0.06, "PBEsol": 0.13}, {"member": "a vacancy of O (built at O121), 2.8 Å into the amorphous In₃GaZn₂O₈ from interface 2: Zn48, 1.5 Å from the defect's centre, with bonds to two O and one In", "note": "With the defect in charge 0, 4 bonds beyond the defect's own atoms have formed or broken, so the changes include a rearrangement of the stack.", "HSE06": 0.04, "r²SCAN": 0.07, "PBEsol": 0.16}, {"member": "a vacancy of O (built at O91), 5.2 Å into the amorphous In₃GaZn₂O₈ from interface 2: Zn52, 1.5 Å from the defect's centre, with bonds to three O, one In and one Zn", "HSE06": 0.0, "r²SCAN": 0.05, "PBEsol": 0.12}], "agreement": {"margin": 0.1, "all methods": {"on_each_member's_sign": {"agree": 0, "disagree": 0, "too_close_to_tell": 3}, "on_each_pair's_order": {"agree": 0, "disagree": 0, "too_close_to_tell": 3}}, "r²SCAN against HSE06": {"on_each_member's_sign": {"agree": 0, "disagree": 0, "too_close_to_tell": 3}, "on_each_pair's_order": {"agree": 0, "disagree": 0, "too_close_to_tell": 3}, "mean_difference": 0.0367, "mean_absolute_difference_as_percent_of_the_mean_size": null, "mean_absolute_difference_in_changes_between_members_as_percent_of_their_mean_size": null}, "PBEsol against HSE06": {"on_each_member's_sign": {"agree": 0, "disagree": 0, "too_close_to_tell": 3}, "on_each_pair's_order": {"agree": 0, "disagree": 0, "too_close_to_tell": 3}, "mean_difference": 0.113, "mean_absolute_difference_as_percent_of_the_mean_size": null, "mean_absolute_difference_in_changes_between_members_as_percent_of_their_mean_size": null}}}, {"quantity": "the change that the defect makes in an atom's Zn 2p binding energy, in eV, with the defect in charge +2", "methods_and_checks": ["XPS binding energies by ΔSCF in VASP 6.6.1, with plane waves to 420 eV and PAW potentials, in the screened hybrid HSE06, the meta-GGA r²SCAN and the GGA PBEsol, each self-consistent. A binding energy is the total energy with one core electron taken from one atom, less the ground state's, with the atoms held. The valence electrons relax about the hole. The hole is spherical and has no spin, and the other core electrons are frozen, so there are no multiplets, spin–orbit splittings, satellites or widths. The structures were relaxed beforehand in our DFT code's HSE06. The runs have the one k-point (¼, ¼, ¼). The electron leaves the cell, and the hole's periodic images are removed by this study's own solution of Komsa and Pasquarello's model, with the layers' calculated optical permittivities. That leaves a lone hole at its nearest interface, with the thick layer on each side going on for ever, and with any layer of under 8.5 Å between them as it is. No layer has free carriers. The defect has the lowest form that a search found near its site, from starts that were built by rule or proposed by learned potentials. It's named as it was built, and its bonds show what it became. Only a few of the added and near atoms have a hole. Most near ones were picked for a bond to an added atom or for the largest change of their potential in our DFT code, so they aren't typical. Each charge has the spin that a search for lower electronic states found in our DFT code, and keeps it with the hole. Of the charges that stayed at the defect, those given are up to three that HSE06 has lowest as the Fermi level crosses the upper half of the gap of amorphous In₃GaZn₂O₈, with the one at its top, and the neutral one of a bare O vacancy. None under −4 was tried, and those over +4 only for some impurities and added protons. The defect's own images are removed by that model too, with static permittivities, and its cell is lined up with the clean stack at the far atoms. Each binding energy is calculated as a difference from the same line in a gas, and put on an absolute scale by the measured Zn 2p₃/₂ at 1029.1 eV in Zn (as given in J. Chem. Phys., 68, 696, 1978). A shift uses no measured value. The valence edge of amorphous In₃GaZn₂O₈ is its bulk's, at the layer's middle in the clean stack, in each functional's own bands, and a crystal's includes spin–orbit coupling. Its distance from this cell's last filled level is our DFT code's, with r²SCAN's for PBEsol. A measurement from the Fermi level is higher by that level's height over the edge. Against measurements, this study's HSE06 values (r²SCAN's at metals) were off on average by 0.32 eV (28.4%) in 55 shifts of atoms at interfaces or defects (with the right sign in 50 of the 51 of 0.3 eV or more), 0.33 eV (12.1%) in 16 shifts between layers (with the right sign in 16 of the 16 of 0.3 eV or more) and 0.42 eV (42% of a typical shift of 1 eV) in 38 lines counted from another element's or from a metal's Fermi level. Our marks are 25% with nine right signs in ten for each of the first two groups, and 0.5 eV for the third. By those, the first misses. Without GeO₂'s values, whose miss led us to change Ge's PAW file, the first group was 0.29 eV (26.6%) off, and the first misses. 49 more measured values have no calculated one. A measured peak's assignment to a bonding is itself often inferred, and some were measured on another shell, as Ga's and Ge's 3d. As a test of the frozen core, HSE06's shifts between gas molecules were set against all-electron ΔSCF in PySCF: Zn 2p was, on average over 2 shifts, 0.07 eV (5%) too small. Each value is one atom's, in one small model, and atoms of one bonding differ by a few tenths of an eV in a glass. The core is frozen but for the hole."], "members": [{"member": "a vacancy of O (built at O136), 0.4 Å into the amorphous Al₂O₃ from interface 2: Zn46, 2.6 Å from the defect's centre, with bonds to four O", "note": "With the defect in charge +2, 11 bonds beyond the defect's own atoms have formed or broken, so the changes include a rearrangement of the stack. Going by the potential at this atom in our DFT code's HSE06, a cell of twice the area would add -0.13 eV to its line.", "HSE06": 0.38, "r²SCAN": 0.34, "PBEsol": 0.3}, {"member": "a vacancy of O (built at O121), 2.8 Å into the amorphous In₃GaZn₂O₈ from interface 2: Zn48, 2.2 Å from the defect's centre, with bonds to four O", "note": "With the defect in charge +2, the stack's own Ga5 and Zn58 have changed places; Ga5 lies 2.7 Å from its own site in the clean stack; 13 bonds beyond the defect's own atoms have formed or broken, so the changes include a rearrangement of the stack.", "HSE06": 1.22, "r²SCAN": 1.15}, {"member": "a vacancy of O (built at O91), 5.2 Å into the amorphous In₃GaZn₂O₈ from interface 2: Zn52, 1.7 Å from the defect's centre, with bonds to four O", "note": "With the defect in charge +2, 9 bonds beyond the defect's own atoms have formed or broken, so the changes include a rearrangement of the stack.", "HSE06": 0.62, "r²SCAN": 0.58, "PBEsol": 0.51}]}, {"quantity": "the change that the defect makes in an atom's Ga 2p binding energy, in eV, with the defect in charge 0", "methods_and_checks": ["XPS binding energies by ΔSCF in VASP 6.6.1, with plane waves to 420 eV and PAW potentials, in the screened hybrid HSE06, the meta-GGA r²SCAN and the GGA PBEsol, each self-consistent. A binding energy is the total energy with one core electron taken from one atom, less the ground state's, with the atoms held. The valence electrons relax about the hole. The hole is spherical and has no spin, and the other core electrons are frozen, so there are no multiplets, spin–orbit splittings, satellites or widths. The structures were relaxed beforehand in our DFT code's HSE06. The runs have the one k-point (¼, ¼, ¼). The electron leaves the cell, and the hole's periodic images are removed by this study's own solution of Komsa and Pasquarello's model, with the layers' calculated optical permittivities. That leaves a lone hole at its nearest interface, with the thick layer on each side going on for ever, and with any layer of under 8.5 Å between them as it is. No layer has free carriers. The defect has the lowest form that a search found near its site, from starts that were built by rule or proposed by learned potentials. It's named as it was built, and its bonds show what it became. Only a few of the added and near atoms have a hole. Most near ones were picked for a bond to an added atom or for the largest change of their potential in our DFT code, so they aren't typical. Each charge has the spin that a search for lower electronic states found in our DFT code, and keeps it with the hole. Of the charges that stayed at the defect, those given are up to three that HSE06 has lowest as the Fermi level crosses the upper half of the gap of amorphous In₃GaZn₂O₈, with the one at its top, and the neutral one of a bare O vacancy. None under −4 was tried, and those over +4 only for some impurities and added protons. The defect's own images are removed by that model too, with static permittivities, and its cell is lined up with the clean stack at the far atoms. Each binding energy is calculated as a difference from the same line in a gas. A shift uses no measured value. The valence edge of amorphous In₃GaZn₂O₈ is its bulk's, at the layer's middle in the clean stack, in each functional's own bands, and a crystal's includes spin–orbit coupling. Its distance from this cell's last filled level is our DFT code's, with r²SCAN's for PBEsol. A measurement from the Fermi level is higher by that level's height over the edge. Against measurements, this study's HSE06 values (r²SCAN's at metals) were off on average by 0.32 eV (28.4%) in 55 shifts of atoms at interfaces or defects (with the right sign in 50 of the 51 of 0.3 eV or more), 0.33 eV (12.1%) in 16 shifts between layers (with the right sign in 16 of the 16 of 0.3 eV or more) and 0.42 eV (42% of a typical shift of 1 eV) in 38 lines counted from another element's or from a metal's Fermi level. Our marks are 25% with nine right signs in ten for each of the first two groups, and 0.5 eV for the third. By those, the first misses. Without GeO₂'s values, whose miss led us to change Ge's PAW file, the first group was 0.29 eV (26.6%) off, and the first misses. 49 more measured values have no calculated one. A measured peak's assignment to a bonding is itself often inferred, and some were measured on another shell, as Ga's and Ge's 3d. Of the shifts in the first two groups, Ga's 6 were 0.39 eV (55%) off, too small. As a test of the frozen core, HSE06's shifts between gas molecules were set against all-electron ΔSCF in PySCF: Ga 2p was, on average over 2 shifts, 0.08 eV (5%) too large. Each value is one atom's, in one small model, and atoms of one bonding differ by a few tenths of an eV in a glass. The core is frozen but for the hole."], "members": [{"member": "a vacancy of O (built at O135), 0.6 Å into the amorphous In₃GaZn₂O₈ from interface 2: Ga5, 2.4 Å from the defect's centre, with bonds to four O", "HSE06": 0.07, "r²SCAN": 0.07, "PBEsol": 0.07}, {"member": "a vacancy of O (built at O121), 2.8 Å into the amorphous In₃GaZn₂O₈ from interface 2: Ga5, 3.1 Å from the defect's centre, with bonds to six O", "note": "With the defect in charge 0, 4 bonds beyond the defect's own atoms have formed or broken, so the changes include a rearrangement of the stack. Going by the potential at this atom in our DFT code's HSE06, a cell of twice the area would add +0.12 eV to its line.", "HSE06": 0.4, "r²SCAN": 0.38, "PBEsol": 0.35}], "agreement": {"margin": 0.1, "all methods": {"on_each_member's_sign": {"agree": 1, "disagree": 0, "too_close_to_tell": 1}, "on_each_pair's_order": {"agree": 1, "disagree": 0}}, "r²SCAN against HSE06": {"on_each_member's_sign": {"agree": 1, "disagree": 0, "too_close_to_tell": 1}, "on_each_pair's_order": {"agree": 1, "disagree": 0}, "mean_difference": -0.01, "mean_absolute_difference_as_percent_of_the_mean_size": 4.3, "mean_absolute_difference_in_changes_between_members_as_percent_of_their_mean_size": 6.1}, "PBEsol against HSE06": {"on_each_member's_sign": {"agree": 1, "disagree": 0, "too_close_to_tell": 1}, "on_each_pair's_order": {"agree": 1, "disagree": 0}, "mean_difference": -0.025, "mean_absolute_difference_as_percent_of_the_mean_size": 10.6, "mean_absolute_difference_in_changes_between_members_as_percent_of_their_mean_size": 15.2}}}, {"quantity": "the change that the defect makes in an atom's Ga 2p binding energy, in eV, with the defect in charge +2", "methods_and_checks": ["XPS binding energies by ΔSCF in VASP 6.6.1, with plane waves to 420 eV and PAW potentials, in the screened hybrid HSE06, the meta-GGA r²SCAN and the GGA PBEsol, each self-consistent. A binding energy is the total energy with one core electron taken from one atom, less the ground state's, with the atoms held. The valence electrons relax about the hole. The hole is spherical and has no spin, and the other core electrons are frozen, so there are no multiplets, spin–orbit splittings, satellites or widths. The structures were relaxed beforehand in our DFT code's HSE06. The runs have the one k-point (¼, ¼, ¼). The electron leaves the cell, and the hole's periodic images are removed by this study's own solution of Komsa and Pasquarello's model, with the layers' calculated optical permittivities. That leaves a lone hole at its nearest interface, with the thick layer on each side going on for ever, and with any layer of under 8.5 Å between them as it is. No layer has free carriers. The defect has the lowest form that a search found near its site, from starts that were built by rule or proposed by learned potentials. It's named as it was built, and its bonds show what it became. Only a few of the added and near atoms have a hole. Most near ones were picked for a bond to an added atom or for the largest change of their potential in our DFT code, so they aren't typical. Each charge has the spin that a search for lower electronic states found in our DFT code, and keeps it with the hole. Of the charges that stayed at the defect, those given are up to three that HSE06 has lowest as the Fermi level crosses the upper half of the gap of amorphous In₃GaZn₂O₈, with the one at its top, and the neutral one of a bare O vacancy. None under −4 was tried, and those over +4 only for some impurities and added protons. The defect's own images are removed by that model too, with static permittivities, and its cell is lined up with the clean stack at the far atoms. Each binding energy is calculated as a difference from the same line in a gas. A shift uses no measured value. The valence edge of amorphous In₃GaZn₂O₈ is its bulk's, at the layer's middle in the clean stack, in each functional's own bands, and a crystal's includes spin–orbit coupling. Its distance from this cell's last filled level is our DFT code's, with r²SCAN's for PBEsol. A measurement from the Fermi level is higher by that level's height over the edge. Against measurements, this study's HSE06 values (r²SCAN's at metals) were off on average by 0.32 eV (28.4%) in 55 shifts of atoms at interfaces or defects (with the right sign in 50 of the 51 of 0.3 eV or more), 0.33 eV (12.1%) in 16 shifts between layers (with the right sign in 16 of the 16 of 0.3 eV or more) and 0.42 eV (42% of a typical shift of 1 eV) in 38 lines counted from another element's or from a metal's Fermi level. Our marks are 25% with nine right signs in ten for each of the first two groups, and 0.5 eV for the third. By those, the first misses. Without GeO₂'s values, whose miss led us to change Ge's PAW file, the first group was 0.29 eV (26.6%) off, and the first misses. 49 more measured values have no calculated one. A measured peak's assignment to a bonding is itself often inferred, and some were measured on another shell, as Ga's and Ge's 3d. Of the shifts in the first two groups, Ga's 6 were 0.39 eV (55%) off, too small. As a test of the frozen core, HSE06's shifts between gas molecules were set against all-electron ΔSCF in PySCF: Ga 2p was, on average over 2 shifts, 0.08 eV (5%) too large. Each value is one atom's, in one small model, and atoms of one bonding differ by a few tenths of an eV in a glass. The core is frozen but for the hole."], "members": [{"member": "a vacancy of O (built at O135), 0.6 Å into the amorphous In₃GaZn₂O₈ from interface 2: Ga5, 3.0 Å from the defect's centre, with bonds to four O", "note": "With the defect in charge +2, Ga5 lies 1.3 Å from its own site in the clean stack; 12 bonds beyond the defect's own atoms have formed or broken, so the changes include a rearrangement of the stack.", "HSE06": 0.17, "r²SCAN": 0.18, "PBEsol": 0.17}, {"member": "a vacancy of O (built at O121), 2.8 Å into the amorphous In₃GaZn₂O₈ from interface 2: Ga5, 2.5 Å from the defect's centre, with bonds to four O", "note": "With the defect in charge +2, the stack's own Ga5 and Zn58 have changed places; Ga5 lies 2.7 Å from its own site in the clean stack; 13 bonds beyond the defect's own atoms have formed or broken, so the changes include a rearrangement of the stack.", "HSE06": 0.05, "r²SCAN": 0.04, "PBEsol": 0.06}], "agreement": {"margin": 0.1, "all methods": {"on_each_member's_sign": {"agree": 1, "disagree": 0, "too_close_to_tell": 1}, "on_each_pair's_order": {"agree": 1, "disagree": 0}}, "r²SCAN against HSE06": {"on_each_member's_sign": {"agree": 1, "disagree": 0, "too_close_to_tell": 1}, "on_each_pair's_order": {"agree": 1, "disagree": 0}, "mean_difference": 0.0, "mean_absolute_difference_as_percent_of_the_mean_size": 9.1, "mean_absolute_difference_in_changes_between_members_as_percent_of_their_mean_size": 16.7}, "PBEsol against HSE06": {"on_each_member's_sign": {"agree": 1, "disagree": 0, "too_close_to_tell": 1}, "on_each_pair's_order": {"agree": 1, "disagree": 0}, "mean_difference": 0.005, "mean_absolute_difference_as_percent_of_the_mean_size": 4.5, "mean_absolute_difference_in_changes_between_members_as_percent_of_their_mean_size": 8.3}}}, {"quantity": "the change that the defect makes in an atom's In 3d binding energy, in eV, with the defect in charge 0", "methods_and_checks": ["XPS binding energies by ΔSCF in VASP 6.6.1, with plane waves to 420 eV and PAW potentials, in the screened hybrid HSE06, the meta-GGA r²SCAN and the GGA PBEsol, each self-consistent. A binding energy is the total energy with one core electron taken from one atom, less the ground state's, with the atoms held. The valence electrons relax about the hole. The hole is spherical and has no spin, and the other core electrons are frozen, so there are no multiplets, spin–orbit splittings, satellites or widths. The structures were relaxed beforehand in our DFT code's HSE06. The runs have the one k-point (¼, ¼, ¼). The electron leaves the cell, and the hole's periodic images are removed by this study's own solution of Komsa and Pasquarello's model, with the layers' calculated optical permittivities. That leaves a lone hole at its nearest interface, with the thick layer on each side going on for ever, and with any layer of under 8.5 Å between them as it is. No layer has free carriers. The defect has the lowest form that a search found near its site, from starts that were built by rule or proposed by learned potentials. It's named as it was built, and its bonds show what it became. Only a few of the added and near atoms have a hole. Most near ones were picked for a bond to an added atom or for the largest change of their potential in our DFT code, so they aren't typical. Each charge has the spin that a search for lower electronic states found in our DFT code, and keeps it with the hole. Of the charges that stayed at the defect, those given are up to three that HSE06 has lowest as the Fermi level crosses the upper half of the gap of amorphous In₃GaZn₂O₈, with the one at its top, and the neutral one of a bare O vacancy. None under −4 was tried, and those over +4 only for some impurities and added protons. The defect's own images are removed by that model too, with static permittivities, and its cell is lined up with the clean stack at the far atoms. Each binding energy is calculated as a difference from the same line in a gas. A shift uses no measured value. The valence edge of amorphous In₃GaZn₂O₈ is its bulk's, at the layer's middle in the clean stack, in each functional's own bands, and a crystal's includes spin–orbit coupling. Its distance from this cell's last filled level is our DFT code's, with r²SCAN's for PBEsol. A measurement from the Fermi level is higher by that level's height over the edge. Against measurements, this study's HSE06 values (r²SCAN's at metals) were off on average by 0.32 eV (28.4%) in 55 shifts of atoms at interfaces or defects (with the right sign in 50 of the 51 of 0.3 eV or more), 0.33 eV (12.1%) in 16 shifts between layers (with the right sign in 16 of the 16 of 0.3 eV or more) and 0.42 eV (42% of a typical shift of 1 eV) in 38 lines counted from another element's or from a metal's Fermi level. Our marks are 25% with nine right signs in ten for each of the first two groups, and 0.5 eV for the third. By those, the first misses. Without GeO₂'s values, whose miss led us to change Ge's PAW file, the first group was 0.29 eV (26.6%) off, and the first misses. 49 more measured values have no calculated one. A measured peak's assignment to a bonding is itself often inferred, and some were measured on another shell, as Ga's and Ge's 3d. Of the shifts in the first two groups, In's 2 were 0.20 eV (41%) off, too small. As a test of the frozen core, HSE06's shifts between gas molecules were set against all-electron ΔSCF in PySCF: In 3d was, in one shift, within 0.01 eV (1%). Each value is one atom's, in one small model, and atoms of one bonding differ by a few tenths of an eV in a glass. The core is frozen but for the hole."], "members": [{"member": "a vacancy of O (built at O135), 0.6 Å into the amorphous In₃GaZn₂O₈ from interface 2: In32, 1.8 Å from the defect's centre, with bonds to five O and one Al", "HSE06": -0.48, "PBEsol": -0.41}, {"member": "a vacancy of O (built at O121), 2.8 Å into the amorphous In₃GaZn₂O₈ from interface 2: In34, 2.2 Å from the defect's centre, with bonds to four O and one Zn", "note": "With the defect in charge 0, 4 bonds beyond the defect's own atoms have formed or broken, so the changes include a rearrangement of the stack.", "HSE06": -0.89, "r²SCAN": -0.78}, {"member": "a vacancy of O (built at O91), 5.2 Å into the amorphous In₃GaZn₂O₈ from interface 2: In24, 2.0 Å from the defect's centre, with bonds to four O and one Zn", "HSE06": -0.26, "r²SCAN": -0.22, "PBEsol": -0.15}]}, {"quantity": "the change that the defect makes in an atom's In 3d binding energy, in eV, with the defect in charge +2", "methods_and_checks": ["XPS binding energies by ΔSCF in VASP 6.6.1, with plane waves to 420 eV and PAW potentials, in the screened hybrid HSE06, the meta-GGA r²SCAN and the GGA PBEsol, each self-consistent. A binding energy is the total energy with one core electron taken from one atom, less the ground state's, with the atoms held. The valence electrons relax about the hole. The hole is spherical and has no spin, and the other core electrons are frozen, so there are no multiplets, spin–orbit splittings, satellites or widths. The structures were relaxed beforehand in our DFT code's HSE06. The runs have the one k-point (¼, ¼, ¼). The electron leaves the cell, and the hole's periodic images are removed by this study's own solution of Komsa and Pasquarello's model, with the layers' calculated optical permittivities. That leaves a lone hole at its nearest interface, with the thick layer on each side going on for ever, and with any layer of under 8.5 Å between them as it is. No layer has free carriers. The defect has the lowest form that a search found near its site, from starts that were built by rule or proposed by learned potentials. It's named as it was built, and its bonds show what it became. Only a few of the added and near atoms have a hole. Most near ones were picked for a bond to an added atom or for the largest change of their potential in our DFT code, so they aren't typical. Each charge has the spin that a search for lower electronic states found in our DFT code, and keeps it with the hole. Of the charges that stayed at the defect, those given are up to three that HSE06 has lowest as the Fermi level crosses the upper half of the gap of amorphous In₃GaZn₂O₈, with the one at its top, and the neutral one of a bare O vacancy. None under −4 was tried, and those over +4 only for some impurities and added protons. The defect's own images are removed by that model too, with static permittivities, and its cell is lined up with the clean stack at the far atoms. Each binding energy is calculated as a difference from the same line in a gas. A shift uses no measured value. The valence edge of amorphous In₃GaZn₂O₈ is its bulk's, at the layer's middle in the clean stack, in each functional's own bands, and a crystal's includes spin–orbit coupling. Its distance from this cell's last filled level is our DFT code's, with r²SCAN's for PBEsol. A measurement from the Fermi level is higher by that level's height over the edge. Against measurements, this study's HSE06 values (r²SCAN's at metals) were off on average by 0.32 eV (28.4%) in 55 shifts of atoms at interfaces or defects (with the right sign in 50 of the 51 of 0.3 eV or more), 0.33 eV (12.1%) in 16 shifts between layers (with the right sign in 16 of the 16 of 0.3 eV or more) and 0.42 eV (42% of a typical shift of 1 eV) in 38 lines counted from another element's or from a metal's Fermi level. Our marks are 25% with nine right signs in ten for each of the first two groups, and 0.5 eV for the third. By those, the first misses. Without GeO₂'s values, whose miss led us to change Ge's PAW file, the first group was 0.29 eV (26.6%) off, and the first misses. 49 more measured values have no calculated one. A measured peak's assignment to a bonding is itself often inferred, and some were measured on another shell, as Ga's and Ge's 3d. Of the shifts in the first two groups, In's 2 were 0.20 eV (41%) off, too small. As a test of the frozen core, HSE06's shifts between gas molecules were set against all-electron ΔSCF in PySCF: In 3d was, in one shift, within 0.01 eV (1%). Each value is one atom's, in one small model, and atoms of one bonding differ by a few tenths of an eV in a glass. The core is frozen but for the hole."], "members": [{"member": "a vacancy of O (built at O135), 0.6 Å into the amorphous In₃GaZn₂O₈ from interface 2: In32, 2.3 Å from the defect's centre, with bonds to four O", "note": "With the defect in charge +2, Ga5 lies 1.3 Å from its own site in the clean stack; 12 bonds beyond the defect's own atoms have formed or broken, so the changes include a rearrangement of the stack.", "HSE06": 0.9}, {"member": "a vacancy of O (built at O121), 2.8 Å into the amorphous In₃GaZn₂O₈ from interface 2: In34, 3.2 Å from the defect's centre, with bonds to five O", "note": "With the defect in charge +2, the stack's own Ga5 and Zn58 have changed places; Ga5 lies 2.7 Å from its own site in the clean stack; 13 bonds beyond the defect's own atoms have formed or broken, so the changes include a rearrangement of the stack.", "HSE06": 0.5, "r²SCAN": 0.47}, {"member": "a vacancy of O (built at O91), 5.2 Å into the amorphous In₃GaZn₂O₈ from interface 2: In24, 2.6 Å from the defect's centre, with bonds to four O", "note": "With the defect in charge +2, 9 bonds beyond the defect's own atoms have formed or broken, so the changes include a rearrangement of the stack.", "HSE06": 0.86, "r²SCAN": 0.78, "PBEsol": 0.68}]}]}